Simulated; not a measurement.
{"formula": "YGaTe2", "space_group": "R-3m", "property": "band gap", "method": {"name": "HSE06, without phonons or spin–orbit coupling, but for the values that name the coupling", "program": "dft", "known_error": "In our tests on 27 semiconductors to which it gave under 1 eV, HSE06 missed the measured gap by 0.2 eV on average."}, "notes": ["The change that spin–orbit coupling makes to the gap is from HSE06 made self-consistent with it.", "In our tests on 16 gaps under 4 eV, HSE06 with the coupling was 0.2 eV narrower than measured on average, and it can be 1 eV narrower in an ionic crystal.", "Coordinates of k are in the reciprocal axes of the conventional cell."], "caution": "The crystal's structure or ground state is in some doubt; see the notes after the results.", "values": {"band_gap_eV": 0.19, "gap_type": "indirect", "valence_top_at": "zone-boundary point k = (0, 0, 1.5)", "conduction_bottom_at": "zone-boundary point k = (0, 0.5, 1)", "least_direct_gap_eV": 1.32, "least_direct_gap_at": "zone-boundary point k = (0, 0, 1.5)", "band_gap_with_spin_orbit_eV": 0.13, "least_direct_gap_with_spin_orbit_eV": 1.23}, "structure": {"cell": {"a": 4.343, "c": 22.522}, "sites": [["Y", "3a", 0, 0, 0], ["Ga", "3b", 0, 0, 0.5], ["Te", "6c", 0, 0, 0.2534]], "relaxed_in": "r²SCAN+rVV10", "starting_structure": "a calculated one from the Alexandria database"}, "ground_state": {"method": "r²SCAN+rVV10", "program": "dft", "energy_above_hull_meV_per_atom": 92, "band_gap_eV": 0.0, "band_gap_with_spin_orbit_eV": 0.0, "magnetic_order": "none"}, "notes_on_the_results": {"notes": ["The remaining notes are on the crystal's structure and ground state.", "The ground state's bands, in r²SCAN+rVV10, touch or overlap only slightly, and that functional can close a real gap."]}, "run_times": {"this_property": ["HSE06 single point with band energies (4 atoms, 108 k-points, bands at 2 k-points): 11 s on 16 vCPUs (AMD EPYC).", "HSE06+SOC single point with band energies (4 atoms, 108 k-points, bands at 1 k-point): 67 s on 16 vCPUs (Intel Xeon).", "Together these used 21 vCPU-minutes."]}}